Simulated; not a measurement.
{"formula": "ThPa2O6", "space_group": "P-3m1", "property": "optical response and colour of a metal", "method": {"name": "r²SCAN", "program": "dft", "known_error": "In our tests on 21 metals, its reflectance near 633 nm missed the measured one by 4 percentage points in the median, but by 19 to 28 in copper, TiN and AuAl₂, and in an earlier test by 38 in VN."}, "notes": ["The spectrum is that of independent particles, without local fields or spin–orbit coupling. The free electrons' damping isn't calculated, but taken as 0.1 eV. The transitions between bands are smeared by 0.1 eV, and their lifetimes, which would smooth peaks and dips, are left out.", "A reflectance is a flat surface's at normal incidence, and the colour is that of its mirror reflection in daylight. They and ε are means over polarisations. The film is free-standing and has that mean ε, and the sunlight is AM1.5G. The sphere is far smaller than the wavelength, and a value for a range is a mean over photon energy. The dip is the lowest clear local minimum from 390 to 750 nm, and its place is only rough.", "These are the figures of the magnetic order that is given, and can change much with that order. The plasma energy and colour can be far off if the moments are false. Correlation, which makes the electrons of a narrow f band heavier, is left out, so the real plasma energies are probably lower. r²SCAN misplaces the f levels of Pa, so the transitions from or to them are unreliable.", "The lowest plasmon is taken as the first energy at which ε₁ rises through zero with an ε₂ under 2, or under 5 if that zero is sharp. The strongest peak of energy loss can lie far higher. Over 8 eV ε₁ often grazes zero, so the plasmon can be many eV wide, and another zero could have counted. Its energy hasn't been tested against measurement.", "The remaining notes are on the crystal's structure and ground state.", "Few compounds of Pa have been made, so a missing competing phase is likelier than usual.", "A partly filled 5f shell has several states in r²SCAN, and a calculation can end in one that is up to 0.1 eV per atom above the lowest, with another gap and another ranking of the magnetic orders.", "r²SCAN can give a metal moments that are too large, or that the real one lacks, and can choose the wrong order."], "caution": "The crystal's structure or ground state is in some doubt; see the notes after the results.", "structure": {"cell": {"a": 3.894, "c": 9.544}, "sites": [["Th", "1a", 0, 0, 0], ["Pa", "2d", "1/3", "2/3", 0.336], ["O", "2c", 0, 0, 0.2564], ["O", "2d", "1/3", "2/3", 0.0883], ["O", "2d", "1/3", "2/3", 0.5804]], "relaxed_in": "r²SCAN", "starting_structure": "a calculated one from the Alexandria database"}, "values": {"unscreened_plasma_energy_of_free_electrons_eV": 1.46, "least_unscreened_plasma_energy_over_polarisations_eV": 0.38, "polarisation_of_plasmon_and_onset": "across c", "lowest_plasmon_eV": 12.32, "interband_onset_eV": null, "reflectance_percent": {"450 nm": 9, "550 nm": 5, "633 nm": 10, "650 nm": 11}, "permittivity_at_633_nm": {"ε1": 1.3, "ε2": 1.7}, "dip_in_reflectance": {"wavelength_nm": 560, "reflectance_percent": 5}, "interband_ε2": {"0.5 eV": 31, "0.75 eV": 18, "1 eV": 4.9, "1.25 eV": 3.6, "1.5 eV": 2.9, "2 eV": 1.6, "3 eV": 0.31, "5 eV": 1.3}, "colour_CIELAB": {"L*": 31, "a*": 11, "b*": -8, "C*": 14}, "sunlight_absorbed_by_an_opaque_piece_percent": 76, "daylight_through_a_10_nm_film_percent": 91, "width_of_hyperbolic_range_eV": 0.0, "absorption_of_a_small_sphere_in_water_um2_per_um3": {"400 to 700 nm": 6.0, "700 to 1350 nm": 19}, "mean_interband_ε2_from_800_to_2500_nm": 10}, "ground_state": {"method": "r²SCAN", "program": "dft", "energy_above_hull_meV_per_atom": 15, "magnetic_order": "ferromagnetic", "kind_of_order_is_decided_in_this_method": false}, "notes_on_the_results": {"notes": ["The free electrons' plasma energy is 1.46 eV (1.8 across c and 0.4 along c). The plasmon is given for light polarised across c, where the crystal conducts best. That polarisation's ε₁ first rises through zero at 0.29 eV, but with an ε₂ of 25 that is too damped to count as a plasmon. The lowest zero that is sharp, or has little loss, is the plasmon at 12.32 eV.", "Up to 8 eV, the mean ε₂ of the transitions between bands has local peaks of 30 at 0.5 eV and 4.9 at 5.7 eV. For light polarised across c, the ε₂ of the transitions between bands is already over 1 at 0.3 eV, the lowest energy that is looked at, so no onset is given. But it falls under 1 higher up. Counting only energies below 5 eV, it stays there longest from 2.00 eV, and that stretch ends at 4.91 eV. A clear window, in which it stays under 1 just above the plasmon, is looked for only where the plasmon lies under 5 eV.", "At 633 nm, by axis, ε is 1.5 + 1.2i across c and 0.92 + 2.9i along c. Depending on the polarisation, it reflects 5% across c and 18% along c, a contrast of 13 points.", "Between 0.5 and 5 eV, a small sphere of it in water absorbs with its most prominent peak at 1.20 eV, where its cross-section for each volume is 25 μm² per μm³ and ε is −2.1 + 3.7i for the polarisation that absorbs most. The sphere's plasmon needs ε₁ near −3.5 and a small ε₂.", "From 1.09 eV to 1.49 eV, ε₁ is negative for one polarisation and positive for another, and that is the widest of several such stretches. But to count as hyperbolic it has to be larger in size than ε₂ in both, and no such range is 0.05 eV wide. Within that stretch it comes nearest at 1.27 eV, where ε is −1.3 + 3.3i across c and 1.7 + 4.3i along c.", "The remaining notes are on the crystal's structure and ground state.", "The ground state's moments on protactinium are the spins alone, without the orbital moments that spin–orbit coupling brings. The real moments on protactinium, and their order, may be quite different, or they may vanish.", "The magnetic order is undecided, since the lowest states are too close to rank with confidence.", "r²SCAN puts the filled 5f levels of protactinium too high and the empty ones too low, which can close a gap, and then makes its magnetic order unreliable. Such salts are usually insulators, so the real crystal may well have a gap.", "Spin–orbit coupling takes the ground state's density of states at the Fermi level from 0.26 to 0.61 per eV per atom. So large a change may come from a sharp peak, and is then unreliable."]}, "run_times": {"this_property": ["r²SCAN single point with independent-particle optics (9 atoms, 1,536 k-points, 76 empty bands, k·p interpolation between the k-points, spin-polarised): 24 min on 16 vCPUs (Intel Xeon)."]}}